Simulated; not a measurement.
{"formula": "Cu2CdGeS4", "space_group": "Pmn2_1", "property": "point defect", "of": {"defect": "Li on Cd's site"}, "method": {"name": "HSE06 supercell at one k-point, with the atoms held where r²SCAN left them after a search in PBEsol, and corrected for its size", "program": "VASP 6.6.1, with our DFT code for the band gap and the permittivities, and pydefect 0.10.1 for the correction", "known_error": "Only two deep acceptors' levels were checked, which were 0.06 and 0.13 eV deeper than measured."}, "notes": ["Charges from +1 to −1 were calculated, in a supercell of 64 atoms whose images lie 11.9 Å apart. There, at one mean-value k-point, away from Γ, VASP relaxed six defect structures with PBEsol, and then, with r²SCAN, the best at each charge that the defect held. A relaxation stops, often at its first step in the second functional, once it is predicted to gain under 4 meV more in the first or 8 meV in the second, and that gain is counted. One that runs out of steps may have up to 50 meV left. The size correction (after Kumagai and Oba) uses a static permittivity of 9.8 to 10.7 by axis.", "Only the nearest neighbours are listed, so longer bonds may be left out.", "A shallow level's depth isn't the hybrid's own, since the model takes its mass and permittivity from the study in r²SCAN.", "The remaining notes are on the crystal's structure and ground state.", "r²SCAN puts Cu's and Ag's filled d levels too high, so such a compound's gap is typically 0.6 to 1.1 eV too narrow, and can close."], "caution": "Some of these results are doubtful; see the notes after them.", "values": {"host_band_gap_eV": 1.67, "stable_charges": [0, -1], "transition_levels": [{"charges": "0/-1", "above_valence_band_eV": 0.09, "below_conduction_band_eV": 1.59, "kind": "shallow acceptor"}]}, "structure": {"cell": {"a": 7.698, "b": 6.536, "c": 6.293}, "sites": [["Cu", "4b", 0.2494, 0.172, 0], ["Cd", "2a", 0, 0.3423, 0.498], ["Ge", "2a", 0, 0.6776, 0.9958], ["S", "2a", 0, 0.3451, 0.9027], ["S", "2a", 0, 0.7047, 0.3523], ["S", "4b", 0.2304, 0.8449, 0.863]], "relaxed_in": "r²SCAN", "starting_structure": "a measured one from the Crystallography Open Database"}, "ground_state": {"method": "r²SCAN", "program": "our DFT code", "energy_above_hull_meV_per_atom": 0, "magnetic_order": "none"}, "notes_on_the_results": {"notes": ["VASP then ran HSE06 on two of the defect's structures and on the perfect cell, with the atoms held. Those are the states that were stable in r²SCAN or might become so, and the hybrid hasn't tested any other charge. The valence-band top is the perfect cell's highest level, moved by r²SCAN's step from its k-point to the true top, and the gap of 1.7 eV is HSE06's by our DFT code.", "As the Fermi level rises through the gap, the defect's charge goes from 0 to −1. (0/−1) is shallow: no deeper state of its hole was found, and a hydrogen-like model with a calculated band mass of 0.68 free-electron masses binds it by roughly 0.087 eV. No positive state was found to be stable in the gap.", "Counting from the valence-band top, the study from r²SCAN's energies, in the same gap, has (0/−1) shallow, about 0.087 eV from the valence-band top by a hydrogen-like model.", "At a charge of −1, it has 4 S at 2.45 to 2.48 Å, where Cd had 4 S at 2.55 Å.", "In HSE06 some of the charge is in a band at a charge of 0, so that state is left out.", "These further numbers aren't settled. A state at a charge of 0 isn't counted, since some of the charge is in a band. If it is counted, then by HSE06's own states, at 0 and −1, (0/−1) lies 0.16 eV above the valence-band top. The energy of so spread a hole depends on the cell. At its one k-point, the perfect crystal's highest filled level lies 0.13 eV below the valence-band top, and the hole gains up to 0.10 eV by exchange with itself."]}, "run_times": {"this_property": ["Our DFT code, r²SCAN single point (16 atoms, 36 k-points): 9 s on 4 vCPUs (AMD EPYC).", "Our DFT code, HSE06 single point (16 atoms, 54 k-points): 75 s on 16 vCPUs (AMD EPYC).", "Our DFT code, r²SCAN single point with band energies (16 atoms, 64 k-points, bands at 4 k-points): 14 s on 4 vCPUs (AMD EPYC).", "Our DFT code, r²SCAN DFPT Γ-point phonons, permittivity and Born charges with their ground state (16 atoms, 72 k-points, 504-point k-mesh for the density and further k-points of its own for the field's response): 3.0 min on 16 vCPUs (AMD EPYC).", "pydefect, finite-size charge corrections, 6 runs: 2 to 3 s each on 4 vCPUs, summing to 13 s.", "Its runs, timed or not, include those on the perfect crystal, and the semilocal search for the defect's structures."]}}